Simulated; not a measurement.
{"formula": "Ca4ZnIn3", "space_group": "P4/mmm", "property": "electron–phonon coupling and superconductivity", "method": {"name": "An attempt at harmonic phonons and their coupling to the electrons by linear response in r²SCAN, without spin–orbit coupling, and then at the isotropic Eliashberg equations, with an assumed μ* of 0.13, the conventional value (arXiv:cond-mat/9604124), which we take at the phonons' root mean square energy", "program": "dft", "known_error": "In our tests, several metals that have been made had an imaginary phonon in PBEsol, and of the 48 that didn't, three had one in r²SCAN."}, "notes": ["The DFT code relaxed the crystal again in r²SCAN, where its volume is the same. Linear response gave its harmonic phonons and their coupling to the electrons, on a mesh that stands for a supercell 11 Å wide. The electrons' smearing of 0.4 eV, with which the phonons were calculated, can hide a weak charge-density wave. For the sums over the Fermi surface, the phonons and their coupling were interpolated onto a much denser mesh."], "caution": "Some of these results are doubtful; see the notes after them.", "structure": {"cell": {"a": 3.74, "c": 15.622}, "sites": [["Ca", "2g", 0, 0, 0.115], ["Ca", "2g", 0, 0, 0.373], ["Zn", "1c", 0.5, 0.5, 0], ["In", "1d", 0.5, 0.5, 0.5], ["In", "2h", 0.5, 0.5, 0.2438]], "relaxed_in": "r²SCAN", "starting_structure": "a calculated one from the Alexandria database"}, "values": {"electron_phonon_coupling_lambda": null, "superconducting_temperature_K": null}, "ground_state": {"method": "r²SCAN", "program": "dft", "energy_above_hull_meV_per_atom": 21, "magnetic_order": "none"}, "notes_on_the_results": {"notes": ["No value is given. In r²SCAN it has an imaginary harmonic phonon, of 5.1i meV at q = (0.5, 0, 0) in the reciprocal axes of the cell that is given. The crystal may distort, or be held by its atoms' own motion, or the functional may be wrong. In that phonon, In has 68% of the atoms' mean square displacement and Ca 30%. That displacement is 70% in the plane of a and b and 30% along c. Of the mean square motion between In and its nearest neighbours (Ca), 4% is along the bonds and the rest across them. There were 2 runs, in which the phonons' mesh, the k-points and the Fermi surface's mesh stood for supercells of the following widths. At 11, 34 and 90 Å, some phonons came out imaginary between the calculated wavevectors, and λ was 0.43. At 15, 30 and 120 Å, a calculated phonon was imaginary, at 5.1i meV. The last run that gave numbers is the one at 11, 34 and 90 Å.", "The run's numbers follow all the same. They may be far off.", "Coupling: λ = 0.43, with 0.47 states per eV per atom at r²SCAN's Fermi level. The phonons that couple have a logarithmic mean of 8.9 meV and a root mean square of 11.8 meV, so λ⟨ω²⟩ = 60 meV². That product goes inversely as the mass of the atoms that move, so it weighs light atoms most, and compares the strength of scattering only between crystals of like masses. The highest phonon is 24.7 meV.", "Phonons under 8.1 meV give half of λ. By wavevector, the 35% of the zone that couples most strongly gives half. The three lowest of the 24 branches give 38%. By the atoms that move, Ca gives 0.12, Zn gives 0.07 and In gives 0.24.", "Transition: the isotropic Eliashberg equations give 0.26 K with an assumed repulsion of μ* = 0.13 at the phonons' root mean square energy, 0.54 K with 0.10 and none down to 0.1 K with 0.16. McMillan's formula gives 0.30 K, and Allen and Dynes's 0.30 K.", "The anisotropic equations, which let the gap vary over the Fermi surface as it can in a clean crystal, and follow the density of states away from the Fermi level, give 0.28 K. At a quarter of that temperature, the middle 90% of the states at the Fermi level have gaps of 0.032 to 0.050 meV, a spread of 45% of their mean. With a transition under 1 K, that spread is unsure, and isn't among the values.", "The coupling makes the electrons 1 + λ = 1.43 times as heavy, and with that their heat capacity over the temperature is γ = 12.58 mJ/(mol K²) per formula unit. The bands alone give a plasma energy of E = 5.6 eV and a Fermi speed of v = 0.84 × 10⁶ m/s, in the mean over directions. Without defects, the London penetration depth is then ħc√(1 + λ)/E = 42 nm. Mitrović's fit gives a superconducting gap of Δ = 0.039 meV for the isotropic transition, and so a coherence length of ħv/(πΔ(1 + λ)) = 3170 nm.", "With an eighth of the points on the mesh for the Fermi surface, λ comes out 2% lower, and the transition within 0.1 K. The full mesh's density of states is within 3% of the converged one. These numbers are from the run at 11, 34 and 90 Å. The phonons were calculated directly at none of the wavevectors that would double the primitive cell, so an instability there could be missed. The usual correction of the interpolated phonons, from a finer mesh of k-points, couldn't be had, so they are interpolated plainly, which can put λ a fifth or more off."]}, "run_times": {"this_property": ["r²SCAN single point, 2 runs (8 atoms): 5 s (36 k-points) and 18 s (392 k-points) on 4 vCPUs (Intel Xeon).", "r²SCAN relaxation (8 atoms, 196 k-points, 2 steps): 18 s on 4 vCPUs (Intel Xeon).", "r²SCAN DFPT electron–phonon coupling with its ground state, Boltzmann resistivity and Eliashberg equations (8 atoms, 243 k-points, 9-point q-mesh, 4,608-point fine k- and q-mesh): 26 min on 60 vCPUs (Intel Xeon).", "r²SCAN DFPT electron–phonon coupling with its ground state, Boltzmann resistivity and Eliashberg equations, stopped early after an imaginary phonon (8 atoms, 128 k-points, 16-point q-mesh): 2.3 min on 60 vCPUs (Intel Xeon).", "Together these used 29 vCPU-hours."]}}